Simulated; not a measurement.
{"formula": "Ti2BiSe", "space_group": "P2_1/c", "property": "Bader charges", "method": {"name": "r²SCAN, with Bader's analysis of the density", "program": "our DFT code", "known_error": "In our tests on over 100 crystals, our DFT code's and VASP's mean charges of an element differed by 0.01 e in the median, and by about 0.3 e at most, in perchlorates, where our DFT code's match a calculation with all the electrons."}, "notes": ["A Bader charge is not an oxidation state: in a salt it's usually smaller, and in an alloy it also counts how the atoms share the space.", "Our own script averages the atoms' charges, and gives any maximum of the density on a bond between two like atoms of a non-metal or metalloid to those atoms.", "Electrons between the atoms, as in an electride, count as an atom's unless the density has a maximum there.", "The values leave out spin–orbit coupling.", "The remaining notes are on the crystal's structure and ground state.", "r²SCAN can give a metal moments that are too large, or that the real one lacks, and can choose the wrong order."], "structure": {"cell": {"a": 7.625, "b": 6.703, "c": 6.45, "beta": 90.09}, "sites": [["Ti", "4e", 0.0981, 0.1876, 0.4989], ["Ti", "4e", 0.3252, 0.7051, 0.996], ["Bi", "4e", 0.3828, 0.0985, 0.7819], ["Se", "4e", 0.1135, 0.5782, 0.7126]], "relaxed_in": "r²SCAN", "starting_structure": "a calculated one from the Alexandria database"}, "values": {"mean_charges_e": {"Ti": 1.23, "Bi": -1.08, "Se": -1.38}, "mean_basin_volumes_Å3": {"Ti": 12.2, "Bi": 32.7, "Se": 25.3}}, "ground_state": {"method": "r²SCAN", "program": "our DFT code", "energy_above_hull_meV_per_atom": 42, "magnetic_order": "antiferromagnetic"}, "run_times": {"this_property": ["Our DFT code, r²SCAN single point with Bader charges (32 atoms, 128 k-points, spin-polarised): 4.6 min on 16 vCPUs (Intel Xeon)."]}}